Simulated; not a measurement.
{"material": "amorphous PrScO₃ on GaN", "family": "amorphous insulators on GaN and silicon carbide", "design": {"channel": "GaN", "host": "Sc", "guest": "Pr", "share": 0.5, "nitrogen": 0}, "what": "one cell of amorphous PrScO₃", "formula": "Pr20Sc20O60", "method": "Quenched from the melt with the learned potential PET-MAD, which also gave the vibrations, and relaxed with its cell in r²SCAN (our DFT code). The gap with vibrations is from one snapshot, so its difference from the gap at rest is noisy. A gap is at Γ. It passes over one filled level for every 20 anions, and up to as many empty ones that are spread over fewer than ten atoms. The optical permittivity is from r²SCAN in VASP.", "check_against_measurements": {"summary": "Barriers for holes were compared with 18 photoemission values from three groups, mostly of simple oxides on GaN. A change of insulator within one group's values was 0.63 eV off, against 1.03 eV for predicting no change, but among the metal oxides alone it was hardly better than predicting no change. Barriers for electrons failed the same check (1.6 eV off, no better than no change), and oxynitrides, the interface's own dipole and the other properties are unchecked.", "properties": {"barrier for holes": {"bar": "missed, with an error in a change of 0.63 eV, where 0.5 was allowed and predicting no change gives 1.03", "least_change_taken_as_resolved": "0.65 eV"}}, "failed": {"barrier for electrons": "an error in a change of 1.63 eV, against a bar of 0.50 and 1.60 for predicting no change"}}, "known_limit": "Against 12 measured cases on GaN and SiC, ten of this method's conduction edges were within about 0.8 eV, as often high as low. MgO's was about 3 eV too low, and that of an oxide of Al and Ti 1.5 eV too high. So a change in the barrier for electrons between insulators was no better than predicting none. Where our DFT code holds a lanthanide's 4f shell in the core, it uses pslibrary's PAW files with an added f projector. That projector was set by agreement with VASP, so a repeat in VASP isn't wholly independent.", "caveats": ["The learned potential treated Pr as La. DFT has Pr with its 4f shell in the core, so the edges leave out any 4f levels.", "By our own rule, a cell is partly crystallised if its cations' strongest Bragg peak is over half a perfect crystal's. Glassy ones have 0.15 to 0.4 of it, and some lie between.", "The hybrid's gaps of these glasses can miss those of real films by about 2 eV either way. Silica's is 9.9 eV against a measured 8.9 (Afanas'ev and Stesmans, 2000), and MgO's barriers on GaN are 2.3 eV for holes and 0.1 for electrons, against a measured 1.2 and 2.8 (Supardan and colleagues, 2019)."], "quench_ps": 14.1, "partly_crystallised": false, "density_g_cm3": 5.172, "optical_permittivity_zz": 4.091, "gap_ev": {"r2scan": 3.882, "hse06": 4.884, "dielectric_dependent_pbe0": 5.577, "dielectric_dependent_pbe0_with_vibrations": 5.129}, "cations": {"Pr": {"anions_around": 6.85, "median_bond_angstrom": 2.444}, "Sc": {"anions_around": 5.4, "median_bond_angstrom": 2.086}}, "largest_force_left_ev_angstrom": 0.066, "structure_from_learned_potential": {"lattice_angstrom": [[11.594, 0.0, 0.0], [0.0, 11.594, 0.0], [0.0, 0.0, 11.594]], "sites_fractional": [["O", 0.1905, 0.0554, 0.9249], ["Sc", 0.9169, 0.9138, 0.6217], ["O", 0.8507, 0.7269, 0.9598], ["O", 0.0045, 0.0081, 0.7575], ["Pr", 0.7054, 0.3397, 0.2874], ["Sc", 0.5747, 0.9178, 0.6847], ["O", 0.2466, 0.4391, 0.7746], ["Sc", 0.1301, 0.3429, 0.3978], ["O", 0.6678, 0.9896, 0.0196], ["O", 0.3679, 0.6382, 0.1644], ["Pr", 0.2644, 0.2657, 0.9303], ["O", 0.5335, 0.7992, 0.3013], ["Sc", 0.3352, 0.7572, 0.0374], ["O", 0.1092, 0.487, 0.3084], ["O", 0.212, 0.3185, 0.5445], ["Pr", 0.2108, 0.9318, 0.7618], ["Pr", 0.7224, 0.6609, 0.498], ["Pr", 0.3937, 0.1667, 0.2791], ["O", 0.8154, 0.6898, 0.2949], ["Pr", 0.0277, 0.3847, 0.1236], ["O", 0.5446, 0.5876, 0.5733], ["O", 0.9717, 0.9507, 0.0105], ["Sc", 0.9675, 0.1411, 0.3673], ["Pr", 0.6707, 0.0278, 0.4216], ["O", 0.09, 0.8411, 0.6124], ["O", 0.6034, 0.0916, 0.6295], ["O", 0.1963, 0.8086, 0.1349], ["O", 0.4283, 0.9736, 0.7611], ["O", 0.2276, 0.7729, 0.8984], ["Sc", 0.7926, 0.2985, 0.9354], ["Sc", 0.7409, 0.1506, 0.7231], ["O", 0.283, 0.6373, 0.6558], ["Pr", 0.4765, 0.0537, 0.949], ["O", 0.7587, 0.9248, 0.2383], ["O", 0.8001, 0.1544, 0.323], ["O", 0.5045, 0.3189, 0.3324], ["O", 0.7448, 0.5116, 0.6644], ["O", 0.306, 0.7889, 0.4347], ["O", 0.1317, 0.2046, 0.2995], ["Sc", 0.4069, 0.6891, 0.5419], ["Pr", 0.577, 0.4498, 0.7444], ["Pr", 0.4088, 0.157, 0.6292], ["Pr", 0.8281, 0.0802, 0.124], ["O", 0.6659, 0.5593, 0.903], ["O", 0.5422, 0.0263, 0.2513], ["O", 0.8346, 0.1344, 0.8915], ["Sc", 0.4261, 0.9092, 0.3805], ["O", 0.6271, 0.811, 0.8145], ["Pr", 0.7988, 0.9088, 0.8872], ["Sc", 0.2989, 0.4507, 0.6061], ["O", 0.8817, 0.7397, 0.6641], ["O", 0.9978, 0.6203, 0.1411], ["O", 0.3468, 0.1502, 0.0833], ["O", 0.4566, 0.0642, 0.453], ["O", 0.1587, 0.4318, 0.9935], ["O", 0.7668, 0.9698, 0.701], ["O", 0.3516, 0.5399, 0.4503], ["Sc", 0.6039, 0.8917, 0.1588], ["Pr", 0.0542, 0.1976, 0.6377], ["O", 0.6752, 0.2921, 0.8118], ["O", 0.9829, 0.4496, 0.6822], ["O", 0.6221, 0.71, 0.0995], ["Pr", 0.0486, 0.6483, 0.5974], ["O", 0.0127, 0.1816, 0.0748], ["O", 0.0023, 0.9862, 0.2782], ["Sc", 0.8888, 0.8449, 0.3238], ["O", 0.9835, 0.0461, 0.5089], ["Pr", 0.1515, 0.9368, 0.4462], ["Sc", 0.0166, 0.1004, 0.9083], ["O", 0.8981, 0.5538, 0.4819], ["Sc", 0.0665, 0.4327, 0.8355], ["O", 0.7419, 0.2666, 0.0914], ["O", 0.8523, 0.2348, 0.6386], ["O", 0.9773, 0.2987, 0.4545], ["Sc", 0.9515, 0.5829, 0.3196], ["O", 0.6907, 0.3816, 0.4824], ["O", 0.4183, 0.2105, 0.8299], ["Pr", 0.0493, 0.7503, 0.0024], ["O", 0.0409, 0.7382, 0.3816], ["Sc", 0.2588, 0.6116, 0.8246], ["O", 0.2865, 0.9875, 0.2996], ["O", 0.4478, 0.3673, 0.6035], ["O", 0.5227, 0.8355, 0.5426], ["O", 0.909, 0.4331, 0.9448], ["O", 0.8075, 0.8726, 0.4719], ["Sc", 0.5182, 0.4459, 0.4531], ["Pr", 0.1572, 0.0254, 0.1384], ["Sc", 0.5691, 0.7005, 0.93], ["Pr", 0.8481, 0.5937, 0.8042], ["O", 0.2226, 0.0619, 0.6069], ["Pr", 0.2191, 0.6608, 0.2907], ["O", 0.0785, 0.2526, 0.8317], ["O", 0.4121, 0.6372, 0.9087], ["O", 0.4603, 0.8684, 0.0347], ["O", 0.8635, 0.4529, 0.2306], ["Sc", 0.847, 0.3972, 0.5662], ["Pr", 0.7925, 0.5977, 0.102], ["O", 0.6083, 0.5411, 0.3272], ["Sc", 0.5246, 0.6488, 0.2298], ["O", 0.0734, 0.6143, 0.8248]]}, "structure_after_r2scan": {"lattice_angstrom": [[11.673, -0.003, -0.171], [-0.003, 10.801, -0.154], [-0.171, -0.154, 11.913]], "sites_fractional": [["O", 0.1864, 0.0569, 0.9195], ["Sc", 0.9145, 0.9089, 0.6237], ["O", 0.8649, 0.702, 0.9308], ["O", 0.9956, 0.0201, 0.7483], ["Pr", 0.7006, 0.3496, 0.2626], ["Sc", 0.584, 0.899, 0.6907], ["O", 0.3096, 0.4128, 0.7737], ["Sc", 0.1451, 0.3696, 0.4215], ["O", 0.6902, 0.9589, 0.0355], ["O", 0.3724, 0.6455, 0.1772], ["Pr", 0.2594, 0.2643, 0.9231], ["O", 0.5508, 0.7982, 0.3173], ["Sc", 0.3433, 0.7524, 0.0373], ["O", 0.1212, 0.5054, 0.3128], ["O", 0.3007, 0.2986, 0.4743], ["Pr", 0.219, 0.9207, 0.7603], ["Pr", 0.7299, 0.6912, 0.4762], ["Pr", 0.3662, 0.2132, 0.2985], ["O", 0.8308, 0.7128, 0.2834], ["Pr", 0.0531, 0.3956, 0.1353], ["O", 0.4255, 0.5579, 0.4958], ["O", 0.9742, 0.9439, 0.9967], ["Sc", 0.9846, 0.162, 0.353], ["Pr", 0.6998, 0.0875, 0.4512], ["O", 0.0914, 0.8354, 0.6222], ["O", 0.5986, 0.0885, 0.6441], ["O", 0.2046, 0.8243, 0.1191], ["O", 0.4065, 0.9135, 0.68], ["O", 0.239, 0.764, 0.8986], ["Sc", 0.7701, 0.3088, 0.9468], ["Sc", 0.7415, 0.1518, 0.7286], ["O", 0.298, 0.6431, 0.6707], ["Pr", 0.5106, 0.0901, 0.0301], ["O", 0.7557, 0.9562, 0.2626], ["O", 0.8253, 0.1865, 0.3001], ["O", 0.5091, 0.3514, 0.3189], ["O", 0.6951, 0.512, 0.5929], ["O", 0.3229, 0.8004, 0.428], ["O", 0.131, 0.2402, 0.2841], ["Sc", 0.4044, 0.729, 0.5628], ["Pr", 0.5128, 0.4054, 0.8188], ["Pr", 0.4099, 0.1499, 0.6066], ["Pr", 0.8412, 0.0792, 0.1227], ["O", 0.661, 0.5329, 0.9317], ["O", 0.5104, 0.0224, 0.2152], ["O", 0.827, 0.139, 0.8965], ["Sc", 0.4296, 0.9319, 0.3444], ["O", 0.635, 0.7756, 0.8181], ["Pr", 0.8024, 0.897, 0.8853], ["Sc", 0.3243, 0.4543, 0.5995], ["O", 0.8664, 0.7326, 0.661], ["O", 0.0205, 0.6329, 0.1429], ["O", 0.3287, 0.1825, 0.0993], ["O", 0.4814, 0.078, 0.4374], ["O", 0.1586, 0.4477, 0.9767], ["O", 0.7629, 0.9605, 0.709], ["O", 0.1536, 0.4497, 0.574], ["Sc", 0.6245, 0.8798, 0.1792], ["Pr", 0.043, 0.2005, 0.6352], ["O", 0.6969, 0.3205, 0.7982], ["O", 0.9223, 0.4446, 0.7003], ["O", 0.6232, 0.6888, 0.1217], ["Pr", 0.0425, 0.6237, 0.6141], ["O", 0.0166, 0.1924, 0.0636], ["O", 0.9986, 0.0018, 0.2503], ["Sc", 0.8997, 0.877, 0.3352], ["O", 0.992, 0.0425, 0.4833], ["Pr", 0.1632, 0.939, 0.4646], ["Sc", 0.0138, 0.1039, 0.9022], ["O", 0.8982, 0.5474, 0.4711], ["Sc", 0.024, 0.4364, 0.8525], ["O", 0.6836, 0.2427, 0.0776], ["O", 0.8337, 0.1976, 0.605], ["O", 0.9906, 0.3044, 0.467], ["Sc", 0.9556, 0.5933, 0.3215], ["O", 0.6967, 0.308, 0.4553], ["O", 0.4518, 0.2178, 0.8787], ["Pr", 0.0589, 0.7426, 0.9852], ["O", 0.0449, 0.7625, 0.3831], ["Sc", 0.2641, 0.5893, 0.8261], ["O", 0.2744, 0.0073, 0.3071], ["O", 0.4815, 0.3582, 0.6252], ["O", 0.5713, 0.7802, 0.5681], ["O", 0.8998, 0.4324, 0.9679], ["O", 0.8105, 0.8964, 0.4794], ["Sc", 0.5607, 0.4321, 0.4816], ["Pr", 0.1607, 0.0418, 0.1347], ["Sc", 0.5669, 0.696, 0.951], ["Pr", 0.7754, 0.5797, 0.7699], ["O", 0.2157, 0.0804, 0.6183], ["Pr", 0.2071, 0.694, 0.2727], ["O", 0.0734, 0.2617, 0.8236], ["O", 0.4194, 0.6074, 0.9213], ["O", 0.4745, 0.8599, 0.0188], ["O", 0.874, 0.4534, 0.2174], ["Sc", 0.8329, 0.3886, 0.5471], ["Pr", 0.8099, 0.6041, 0.0901], ["O", 0.6393, 0.545, 0.3525], ["Sc", 0.5267, 0.6324, 0.2533], ["O", 0.0851, 0.6029, 0.8094]]}, "run_times": ["r²SCAN and HSE06 on the channel's crystal in our DFT code (4 atoms): 11 s on 16 vCPUs (Intel Xeon).", "melt, quench and vibrations of the glass with PET-MAD, 6 runs (100 atoms): 1,137 to 1,873 s each on 4 vCPUs (AMD EPYC).", "r²SCAN relaxation of the glass in our DFT code, 6 runs (100 atoms): 217 to 840 s each on 16 vCPUs (Intel Xeon).", "levels of the glass in our DFT code, once with HSE06 and twice with dielectric-dependent PBE0, 6 runs (100 atoms): 319 to 1,586 s each on 16 vCPUs (Intel Xeon).", "melt and quench of the insulator on the channel with PET-MAD, 10 runs (282 atoms): 1,145 to 1,337 s each on 16 vCPUs (AMD EPYC).", "r²SCAN relaxation of the stack in our DFT code, 10 runs (372 atoms): 489 to 1,233 s each on 16 vCPUs (Intel Xeon)."]}